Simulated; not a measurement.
{"formula": "NaSnP", "space_group": "P6_3mc", "property": "one free layer's structure and bands, and the energy to peel it off the crystal", "method": {"name": "r²SCAN+rVV10", "program": "dft", "known_error": "In our tests its exfoliation energies lay within the wide scatter of measurements for three crystals and 35% under the one measurement for a fourth, the gaps of 11 monolayers were on average a fifth narrower than tunnelling spectra give on a substrate (which itself narrows them), and the ionisation energies of three dichalcogenides were within 0.15 eV of the usual values on a substrate, so that with the narrow gaps their affinities came out 0.4 to 0.6 eV too large, while wide-gap BN's ionisation energy was 1.5 eV too small."}, "notes": ["Energies are for each Å² that the layer has in the crystal.", "A layer's two faces differ, and the crystal's layers all point one way, so the free layer's energy includes that of the field across it, which the crystal lacks.", "The layer is polar, so its ionisation energies and affinities are for its lower face and then its upper one, by the heights in its structure.", "The layer's values leave out spin–orbit coupling.", "The layer was relaxed with about 14 Å of vacuum between its images, keeping its symmetry, and wasn't tested for distortions or unstable vibrations. Its cell is converged to about 0.3% by its stress, with any steps made between relaxations in fixed cells.", "The space group and the ground state are the bulk crystal's, as are the sizes of the errors in the later notes, though their warnings about the method hold for the layer too."], "caution": "Some of these results are doubtful; see the notes after them.", "values": {"exfoliation_energy_meV_per_Å2": 65.7, "exfoliation_energy_meV_per_atom": 287, "layer_band_gap_eV": 1.18, "layer_gap_is_direct": false, "layer_least_direct_gap_eV": 1.39, "layer_valence_top_at": "a point 0.5 of the way from Γ to K", "layer_conduction_bottom_at": "Γ", "layer_ionisation_energy_eV": [5.46, 2.6], "layer_electron_affinity_eV": [4.28, 1.42], "layer_step_in_vacuum_level_eV": 2.86, "layer_magnetic_order": "none", "layer_thickness_between_outermost_nuclei_Å": 2.87, "layer_strain_when_freed_percent": 2.6, "layer_spacing_in_the_crystal_Å": 5.76, "shortest_contact_between_layers_Å": 3.4}, "structure": {"free_layer": {"layer_group_in_its_standard_setting": "p3m1", "cell": {"a": 3.987, "b": 3.987, "gamma": 120.0}, "columns": ["element", "x", "y", "height_Å"], "atoms": [["Na", 0.6667, 0.3333, 1.435], ["Sn", 0.0, 0.0, -1.435], ["P", 0.3333, 0.6667, -0.069]], "relaxed_in": "r²SCAN+rVV10"}, "bulk_crystal": {"cell": {"a": 3.887, "c": 11.529}, "sites": [["Na", "2b", "1/3", "2/3", 0], ["Sn", "2a", 0, 0, 0.2215], ["P", "2b", "1/3", "2/3", 0.3353]], "relaxed_in": "r²SCAN+rVV10", "starting_structure": "a calculated one from the Materials Project"}}, "ground_state": {"method": "r²SCAN+rVV10", "program": "dft", "energy_above_hull_meV_per_atom": 0, "magnetic_order": "none"}, "notes_on_the_results": {"notes": ["Where the edges lie is less sure than the gap, since other valleys may come close.", "The layer's gap in HSE06 isn't given, since that is set up only for a layer with a gap of its own whose two faces' vacuum levels differ by under 0.5 eV.", "In the DFT code's r²SCAN+rVV10, with no dipole correction, the layer's gap is 1.40 eV with spin–orbit coupling and 1.40 eV without. Without the dipole correction, the field of the layer's images can move both these results, so neither can be set against the 1.18 eV that it has with that correction.", "The gap with spin–orbit coupling isn't given as a value, since its run lacks a dipole correction.", "The shortest contact between the crystal's layers is Na–Sn, which may be partly a chemical bond, unlike those in the van der Waals crystals of our tests.", "The remaining notes are on the crystal's structure and ground state.", "At its size, the gap in r²SCAN+rVV10 is typically 20 to 40% too narrow, by our tests, and can be under half the real one."]}, "run_times": {"this_property": ["r²SCAN+rVV10 single point, 8 runs: from 6 s to 32 s (both of those: 6 atoms, 256 k-points) on 4 vCPUs, summing to 93 s.", "r²SCAN+rVV10 relaxation in a fixed cell, 4 runs (3 atoms, 64 k-points, cell with vacuum): from 5 s (4 steps) to 10 s (5 steps) on 4 vCPUs, summing to 29 s.", "r²SCAN+rVV10 single point with band energies, 6 runs (3 atoms, 36 k-points, cell with vacuum): from 7 s (bands at 21 k-points) to 13 s (bands at 31 k-points) on 4 vCPUs (AMD EPYC), summing to 63 s.", "r²SCAN+rVV10+SOC single point with band energies (3 atoms, 36 k-points, bands at 11 k-points, cell with vacuum): 13 s on 4 vCPUs (AMD EPYC).", "Together these used 13 vCPU-minutes."]}}